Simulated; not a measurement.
{"material": "Al0.83Sc0.17N with Ga on 16.7% of the cation sites, stress-free", "series": ["Wurtzites with 8 Ga on cation sites, in a cell of 48 formula units, stress-free: the host changes", "Al0.83Sc0.17N with 8 X on cation sites, in a cell of 48 formula units, stress-free: the element X changes", "Al0.83Sc0.17N with n Ga on cation sites, in a cell of 48 formula units, stress-free: the number n changes"], "method": "Plane-wave PAW DFT in our DFT code, with static nuclei, in a neutral periodic cell of 48 formula units, Al32Sc8Ga8N48. Structures were searched with the learned potential PET-MAD, which also proposed the steps, and relaxed on r²SCAN+rVV10's forces at the k-point (¼, ¼, ¼). Values in r²SCAN, PBEsol and LDA are each relaxed again in that functional, on its own lattice, and HSE06's are single points on the r²SCAN+rVV10 structures. Energies, gaps and charges are taken on four k-points that include Γ, after a search for lower electronic states, which also tries spin in the main method, and in the others if the gap is narrow. A gap is between the last filled and the first empty level there, a defect's included. The smooth cutoff is centred at 570 eV, or 510 eV in HSE06. The cell's size and c/a are free, and it keeps its hexagonal or cubic shape. The cations are in one fixed quasi-random arrangement. Coordinations are Hoppe's effective ones, with their weighted bond lengths. The layered structure is the wurtzite's own cell, relaxed with each column's mean buckling held at zero, so it needn't be a minimum. Rock salt and zinc blende have a quasi-random arrangement of their own. Two cells' levels are lined up by the mean electrostatic potential at their N atoms. There is no vibrational, surface or interface energy.", "known_errors": ["The checks against measurements give mean differences, for r²SCAN+rVV10 unless another method is named. Our marks were set beforehand. A value's is in brackets, and changes between compositions or stresses have to be within 50% of their size, with 80% going the right way.", "The lattice constant a, against AlScN and GaScN films: 0.8% off on 13 values (mark 1%); the changes are 31% off; 9 of 9 go the right way. This met our marks.", "The ratio c/a, against AlScN, AlBN, GaScN and ZnMgO films: 0.9% off on 20 values (mark 1.5%); the changes are 33% off; 12 of 12 go the right way. This met our marks.", "The HSE06 gap, against AlScN, AlBN, AlYN and ZnMgO films: 12% off on 13 values (mark 10%); the changes are 39% off; 7 of 8 go the right way. This missed our marks.", "The dopant's share past which rock salt is lower than wurtzite, against where it first appears in films: 33% off on 4 values (mark 25%). This missed our marks. It's 49% against 35 to 40% in AlScN, 37% against 58% in ZnMgO, and 19% against 30% in AlCrN.", "Other dopants weren't checked, nor the effects of vacancies or strain.", "VASP's r²SCAN+rVV10 differs by 1% on 7 energies (of 339 meV per formula unit on average).", "In undoped crystals, on 33 energies (of 350 meV per formula unit on average), the differences from the RPA are 3% for r²SCAN+rVV10, 5% for r²SCAN, 9% for PBEsol, 6% for LDA and 4% for HSE06.", "A doped cell's stress-free phases are searched twice, the second time harder. So a lower form may remain.", "Another quasi-random arrangement of the dopants changed 36 energies between phases by 5% on average, and 27 meV per formula unit at most."], "energy_over_the_wurtzite_phase_meV_per_formula_unit": {"layered hexagonal (held flat)": {"r²SCAN+rVV10": 204.0, "r²SCAN": 214.8, "PBEsol": 167.9, "LDA": 164.4, "HSE06": 203.2, "methods_agree_on_the_sign": "yes"}, "rock salt": {"r²SCAN+rVV10": 301.7, "r²SCAN": 347.9, "PBEsol": 223.9, "LDA": 210.0, "HSE06": 311.6, "methods_agree_on_the_sign": "yes"}, "zinc blende": {"r²SCAN+rVV10": 66.5, "r²SCAN": 66.4, "PBEsol": 60.9, "LDA": 62.0, "HSE06": 70.9, "methods_agree_on_the_sign": "yes"}}, "lowest_of_these": {"r²SCAN+rVV10": "wurtzite", "r²SCAN": "wurtzite", "PBEsol": "wurtzite", "LDA": "wurtzite", "HSE06": "wurtzite"}, "changes": {"from": "AlN with Sc on 16.7% of the cation sites, stress-free", "the layered hexagonal (held flat) phase's energy over the wurtzite phase's, in meV per formula unit": {"r²SCAN+rVV10": 61.3, "r²SCAN": 61.5, "PBEsol": 62.6, "LDA": 66.4, "HSE06": 62.6, "methods_agree_on_the_sign": "yes"}, "the rock salt phase's energy over the wurtzite phase's, in meV per formula unit": {"r²SCAN+rVV10": 95.3, "r²SCAN": 97.8, "PBEsol": 105.5, "LDA": 110.4, "HSE06": 107.3, "methods_agree_on_the_sign": "yes"}, "the zinc blende phase's energy over the wurtzite phase's, in meV per formula unit": {"r²SCAN+rVV10": -9.6, "r²SCAN": -9.4, "PBEsol": -9.8, "LDA": -10.6, "HSE06": -9.4, "methods_agree_on_the_sign": "yes"}, "the wurtzite phase's gap, in eV": {"r²SCAN+rVV10": -0.12, "r²SCAN": -0.13, "PBEsol": -0.22, "LDA": 0.0, "HSE06": -0.24, "methods_agree_on_the_sign": "too close to tell"}, "the wurtzite phase's last filled and first empty levels, in eV": {"HSE06": [0.2, -0.05]}}, "phases": {"wurtzite": {"search": "PET-MAD relaxed 51 starts, of which 51 kept this phase, and r²SCAN+rVV10 refined 2.", "r²SCAN+rVV10": {"a_A": 3.188, "c_A": 5.048, "c_over_a": 1.583, "mean_u": 0.3849, "least_and_most_buckling_of_a_column_A": [0.38, 0.65], "volume_per_cation_site_A3": 22.22, "by_element": {"Al": {"coordination": 4.0, "bond_A": 1.898, "bader_charge_e": 2.5}, "Ga": {"coordination": 4.0, "bond_A": 1.953, "bader_charge_e": 1.65}, "Sc": {"coordination": 4.0, "bond_A": 2.065, "bader_charge_e": 1.89}, "N": {"coordination": 3.9, "bond_A": 1.924, "bader_charge_e": -2.25}}}, "r²SCAN": {"a_A": 3.193, "c_A": 5.058}, "PBEsol": {"a_A": 3.194, "c_A": 5.051}, "LDA": {"a_A": 3.169, "c_A": 5.007}, "gap_eV": {"r²SCAN+rVV10": 4.14, "r²SCAN": 4.15, "PBEsol": 3.52, "LDA": 3.73, "HSE06": 4.92}}, "layered hexagonal (held flat)": {"r²SCAN+rVV10": {"a_A": 3.364, "c_A": 4.287, "c_over_a": 1.274, "mean_u": 0.5, "least_and_most_buckling_of_a_column_A": [0.0, 0.0], "volume_per_cation_site_A3": 21.01, "by_element": {"Al": {"coordination": 4.5, "bond_A": 1.96, "bader_charge_e": 2.52}, "Ga": {"coordination": 4.5, "bond_A": 1.995, "bader_charge_e": 1.72}, "Sc": {"coordination": 4.9, "bond_A": 2.097, "bader_charge_e": 1.89}, "N": {"coordination": 4.5, "bond_A": 1.984, "bader_charge_e": -2.28}}}, "r²SCAN": {"a_A": 3.368, "c_A": 4.297}, "PBEsol": {"a_A": 3.372, "c_A": 4.283}, "LDA": {"a_A": 3.346, "c_A": 4.242}, "gap_eV": {"r²SCAN+rVV10": 2.66, "r²SCAN": 2.67, "PBEsol": 2.25, "LDA": 2.22, "HSE06": 3.56}, "last_filled_and_first_empty_levels'_shifts_from_the_wurtzite_phase_eV": {"HSE06": [1.22, -0.14]}}, "rock salt": {"search": "PET-MAD relaxed 51 starts, of which 51 kept this phase, and r²SCAN+rVV10 refined 2.", "r²SCAN+rVV10": {"a_A": 4.155, "volume_per_cation_site_A3": 17.94, "by_element": {"Al": {"coordination": 5.9, "bond_A": 2.049, "bader_charge_e": 2.53}, "Sc": {"coordination": 5.9, "bond_A": 2.15, "bader_charge_e": 1.9}, "Ga": {"coordination": 5.9, "bond_A": 2.095, "bader_charge_e": 1.75}, "N": {"coordination": 5.9, "bond_A": 2.07, "bader_charge_e": -2.3}}}, "r²SCAN": {"a_A": 4.161}, "PBEsol": {"a_A": 4.16}, "LDA": {"a_A": 4.125}, "gap_eV": {"r²SCAN+rVV10": 2.76, "r²SCAN": 2.77, "PBEsol": 2.27, "LDA": 2.23, "HSE06": 3.62}, "last_filled_and_first_empty_levels'_shifts_from_the_wurtzite_phase_eV": {"HSE06": [0.9, -0.4]}}, "zinc blende": {"search": "PET-MAD relaxed 51 starts, of which 51 kept this phase, and r²SCAN+rVV10 refined 2.", "r²SCAN+rVV10": {"a_A": 4.469, "volume_per_cation_site_A3": 22.31, "by_element": {"Al": {"coordination": 4.0, "bond_A": 1.901, "bader_charge_e": 2.49}, "Sc": {"coordination": 4.0, "bond_A": 2.06, "bader_charge_e": 1.87}, "Ga": {"coordination": 4.0, "bond_A": 1.954, "bader_charge_e": 1.62}, "N": {"coordination": 3.9, "bond_A": 1.927, "bader_charge_e": -2.24}}}, "r²SCAN": {"a_A": 4.475}, "PBEsol": {"a_A": 4.475}, "LDA": {"a_A": 4.438}, "gap_eV": {"r²SCAN+rVV10": 3.59, "r²SCAN": 3.62, "PBEsol": 3.06, "LDA": 3.08, "HSE06": 4.34}, "last_filled_and_first_empty_levels'_shifts_from_the_wurtzite_phase_eV": {"HSE06": [-0.17, -0.75]}}}, "r²SCAN+rVV10_structure_of_the_wurtzite_phase": {"cell_A": [[9.565, 0.0, 0.0], [0.0, 11.044, 0.0], [0.0, 0.0, 10.095]], "fractional_positions": {"Al": "0.0028 0.0006 0.0005; 0.1648 0.2473 0.0005; 0.9991 0.1631 0.2490; 0.1630 0.4099 0.2481; 0.9961 0.0003 0.5007; 0.9984 0.1647 0.7512; 0.0057 0.5027 0.9989; 0.1618 0.7538 0.0002; 0.1605 0.9219 0.2485; 0.9964 0.4987 0.5037; 0.1595 0.7552 0.5021; 0.9989 0.6686 0.7510; 0.1615 0.9206 0.7526; 0.3293 0.9995 0.0020; 0.4992 0.2499 0.0035; 0.3315 0.1698 0.2462; 0.5021 0.4056 0.2528; 0.5040 0.2462 0.4981; 0.3326 0.1614 0.7537; 0.3310 0.4944 0.0108; 0.4969 0.7529 0.0005; 0.5022 0.9232 0.2504; 0.5048 0.7531 0.5031; 0.4984 0.9194 0.7514; 0.8349 0.2489 0.9988; 0.6683 0.1630 0.2517; 0.8338 0.2494 0.5021; 0.6680 0.1660 0.7487; 0.8416 0.7513 0.9986; 0.8373 0.9207 0.2501; 0.6725 0.4991 0.5034; 0.8394 0.9171 0.7506", "Ga": "0.1613 0.2485 0.5003; 0.1633 0.4120 0.7543; 0.0029 0.6707 0.2514; 0.6715 0.9999 0.5033; 0.8377 0.4161 0.7530; 0.6646 0.4990 0.0006; 0.8342 0.7498 0.5032; 0.6716 0.6717 0.7534", "Sc": "0.3314 0.0009 0.4930; 0.5014 0.4096 0.7469; 0.3295 0.6712 0.2399; 0.3303 0.4976 0.4852; 0.3299 0.6699 0.7492; 0.6680 0.0006 0.9922; 0.8377 0.4132 0.2456; 0.6684 0.6714 0.2450", "N": "0.9996 0.0030 0.1887; 0.1623 0.2463 0.1891; 0.9934 0.1627 0.4389; 0.1466 0.4117 0.4341; 0.9990 0.0029 0.6899; 0.1656 0.2427 0.6958; 0.9996 0.1656 0.9399; 0.1671 0.4134 0.9484; 0.0150 0.5060 0.1841; 0.1567 0.7643 0.1849; 0.0025 0.6625 0.4452; 0.1501 0.9142 0.4357; 0.0020 0.5041 0.6923; 0.1516 0.7602 0.6901; 0.0025 0.6655 0.9389; 0.1657 0.9186 0.9419; 0.3312 0.0029 0.1961; 0.5024 0.2430 0.1916; 0.3354 0.1801 0.4327; 0.5171 0.4086 0.4432; 0.3298 0.9978 0.6996; 0.4987 0.2308 0.6850; 0.3331 0.1661 0.9445; 0.4926 0.4144 0.9519; 0.3338 0.4826 0.2032; 0.4996 0.7672 0.1841; 0.3318 0.6835 0.4512; 0.5114 0.9123 0.4377; 0.3247 0.4949 0.6881; 0.5092 0.7596 0.6901; 0.3301 0.6627 0.9634; 0.4855 0.9126 0.9379; 0.6690 0.0004 0.1984; 0.8334 0.2352 0.1860; 0.6700 0.1680 0.4412; 0.8344 0.4151 0.4524; 0.6703 0.9990 0.7037; 0.8344 0.2462 0.6912; 0.6659 0.1818 0.9353; 0.8404 0.4163 0.9500; 0.6550 0.4931 0.1916; 0.8447 0.7608 0.1851; 0.6641 0.6633 0.4508; 0.8371 0.9170 0.4397; 0.6763 0.5055 0.6914; 0.8391 0.7540 0.6961; 0.6679 0.6726 0.9503; 0.8489 0.9119 0.9368"}}, "run_times": ["one phase's search with PET-MAD, and its r²SCAN+rVV10 relaxations in our DFT code, 6 runs (96 atoms): 118 to 204 s each on 8 vCPUs (AMD EPYC).", "one route's r²SCAN+rVV10 relaxations and elastic bands in our DFT code, with starts and steps from PET-MAD (96 atoms): 657 s on 8 vCPUs (AMD EPYC).", "r²SCAN+rVV10 single points in our DFT code, with a search for lower electronic states and Bader charges (96 atoms): 365 s on 16 vCPUs (AMD EPYC).", "the phases, bands and saddle relaxed again in r²SCAN, in our DFT code, with steps from PET-MAD (96 atoms): 442 s on 8 vCPUs (AMD EPYC).", "r²SCAN single points in our DFT code, with a search for lower electronic states (96 atoms): 177 s on 16 vCPUs (AMD EPYC).", "the phases, bands and saddle relaxed again in PBEsol, in our DFT code, with steps from PET-MAD (96 atoms): 587 s on 8 vCPUs (AMD EPYC).", "PBEsol single points in our DFT code, with a search for lower electronic states (96 atoms): 45 s on 16 vCPUs (AMD EPYC).", "the phases, bands and saddle relaxed again in LDA, in our DFT code, with steps from PET-MAD (96 atoms): 1,196 s on 8 vCPUs (AMD EPYC).", "LDA single points in our DFT code, with a search for lower electronic states (96 atoms): 49 s on 16 vCPUs (AMD EPYC).", "HSE06 single points in our DFT code, with a search for lower electronic states (96 atoms): 37 s on one H200."]}